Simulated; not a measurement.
{"material": "amorphous MgAl₂O₄", "defect": "Hf in place of Al", "method": "These results are calculated by density functional theory, in the hybrid HSE06 unless a key names another functional. The film is modelled by 6 periodic cells, with no surface, which were chosen from 8 for a low energy and a wide gap. First the learned potential PET-MAD-S 1.6 quenched them from the melt at about 60 K/ps, with springs to keep hot anions from pairing. r²SCAN then aged each by keeping whichever of over 100 local disturbances lowered it, and r²SCAN+rVV10 relaxed it to zero stress. Plain r²SCAN then relaxed its atoms once more. Each site is a random Al atom of a cell. The film only relaxes about the defect, and isn't melted or annealed with it, so an impurity that was there during growth may be bonded otherwise. Our plane-wave PAW DFT code relaxed each charge at fixed volume and spin, first in r²SCAN (500 eV) from distorted starts and from the neighbouring charges' structures, and then in HSE06 (450 eV) from the best of those, at the k-point (¼, ¼, ¼), with Γ too for the band edges. Spin–orbit coupling and zero-point motion are left out. Charged cells have Kumagai and Oba's correction, and vertical levels that of Gake et al., both in our own code, with the film's dielectric constants from perturbation theory in r²SCAN, at Γ in one to three of its cells.", "known_error": "In our tests, mostly on vacancies, H and main-group guests in oxides and nitrides, a site's thermodynamic level in HSE06 moved by 0.05 eV in VASP at the same structures (root mean square), by 0.2 in a cell four times as large, and by 0.2 with 60% more starts, which moved a mean of six sites by 0.1. Most hardly moved, and a few by 1 eV or more. Those starts moved HSE06's vertical levels by 0.4 eV, and formation energies in both HSE06 and r²SCAN by 0.2, apart from two sites in Si₃N₄. Where we compared them, HSE06's gaps of such cells lay from about 1.5 eV under measured ones (SiO₂ and AlN) to about 1 over (Nb₂O₅), so whether a level near an edge is in a real film's gap isn't settled.", "check_against_measurements": "In HSE06, eleven vertical levels in amorphous oxides were 0.9 eV from measured absorption, photoemission and detrapping energies (root mean square), which misses our bar of 0.6, though an absorption also has the attraction that these leave out. The error in a change was 1.2 eV, against 2.1 for predicting none. HSE06's thermodynamic levels in two silicate glasses failed against redox potentials in melts: under 80% of pairs were in order, and changes were worse than predicting none. A melt compensates each charge and these cells don't, and the errors follow the defect's charge, by about 1 eV for each unit.", "definitions": "A level is the Fermi level at which two relaxed charges are equal in energy, whatever barrier lies between them. A vertical level keeps the atoms of its first charge, and has no attraction between electron and hole. Each method's edges are its own highest filled and lowest empty levels of the same cell with nothing added. They can be tail states, and they and the film's own traps can lie on the miscoordinated atoms that a fast quench leaves. U is the level at which a charge gains an electron less that at which it loses one. It is given only at sites where every carrier is on or beside the defect, and the spin on the Hf changes in both steps with no bond between anions made or broken, so its mean needn't be the difference of the mean levels. A carrier counts as spread if under about half of it lies in a sphere of 15 atoms' volume. So small a cell can't hold a shallow, hydrogen-like state. A state with no unpaired electron is spin-restricted. Each method has its own state of each charge, which is the lowest that it found, except that one with a spread carrier has to be 0.7 eV lower to count, and one with a carrier trapped elsewhere 0.5 eV. Charges that weren't tried can be lower, as the film itself can trap further carriers. A bond is any contact within 0.45 Å of the covalent radii's sum that no third atom bridges at over 80°. Formation energies have the Fermi level at the method's own valence edge, and exchange atoms with hcp Hf and fcc Al. They leave out what the glass itself gained, where undoing the defect shows a gain. If the Hf held all the change, its formal valence would be the charge plus 3. An atom's spin or share is that in its Voronoi cell.", "charges_tried": ["+1", "0", "−1"], "site": "1 of 6", "place_angstrom": [2.53, 4.34, 1.5], "bonds_of_the_Al_that_was_there_in_r2scan": "O at 1.70, O at 1.75, O at 1.80, O at 1.80 Å", "the_host_cells_atoms_by_number_of_bonds_in_r2scan": {"Al": {"4": 15, "5": 14, "6": 1}, "Mg": {"4": 8, "5": 6, "6": 1}, "O": {"2": 1, "3": 34, "4": 25}}, "structure_before_relaxing_made_from_the_r2scan_host": {"lattice_angstrom": [[10.447, 0.019, -0.04], [0.021, 10.266, 0.181], [-0.04, 0.179, 10.483]], "positions_angstrom": {"Al1": [1.26, 9.81, 3.85], "Al2": [0.5, 5.47, 6.06], "Al3": [0.88, 9.59, 0.73], "Al4": [9.5, 1.02, 5.87], "Al5": [7.28, 7.59, 9.92], "Al6": [8.82, 6.41, 8.09], "Al7": [5.81, 3.59, 3.94], "Al8": [3.01, 1.25, 1.59], "Al9": [2.69, 9.31, 6.82], "Al10": [2.61, 4.46, 4.42], "Al11": [8.78, 2.96, 1.05], "Al12": [8.59, 1.31, 3.38], "Al13": [6.08, 1.05, 8.55], "Al14": [-0.02, 8.35, 6.32], "Al15": [10.11, 1.51, 8.99], "Al16": [6.67, 5.59, 6.21], "Al17": [4.44, 6.99, 9.82], "Al18": [10.18, 4.74, 2.85], "Al19": [4.85, 5.85, 2.76], "Al20": [2.59, 7.57, 1.63], "Al21": [6.97, 7.8, 2.28], "Al22": [10.04, 7.88, 3.13], "Al23": [8.16, 9.79, 7.99], "Al24": [4.93, 3.29, 6.98], "Al25": [8.31, 9.95, 0.69], "Al26": [6.52, 5.01, 0.51], "Al27": [3.02, 1.26, 8.93], "Al28": [1.56, 2.87, 6.96], "Al29": [5.95, 0.3, 2.87], "Mg30": [8.68, 3.75, 5.47], "Mg31": [3.55, 6.3, 6.71], "Mg32": [9.9, 6.55, 0.6], "Mg33": [7.75, 8.5, 5.01], "Mg34": [5.0, 9.57, 0.45], "Mg35": [0.29, 4.43, 9.39], "Mg36": [1.4, 7.34, 9.02], "Mg37": [5.56, 8.5, 7.25], "Mg38": [3.33, 4.59, 9.17], "Mg39": [4.09, 8.54, 4.29], "Mg40": [5.49, 2.54, 1.22], "Mg41": [0.75, 2.35, 4.04], "Mg42": [7.63, 3.83, 8.84], "Mg43": [6.4, 1.0, 5.35], "Mg44": [3.48, 1.31, 4.71], "O45": [8.1, 4.94, 7.19], "O46": [8.33, 7.61, 3.38], "O47": [6.29, 2.11, 3.04], "O48": [1.29, 7.9, 0.38], "O49": [3.16, 6.56, 8.63], "O50": [5.9, 4.55, 2.19], "O51": [6.51, 10.25, 7.29], "O52": [3.9, 7.97, 0.52], "O53": [0.26, 6.43, 2.46], "O54": [2.41, 2.96, 5.32], "O55": [3.41, 2.98, 7.92], "O56": [8.26, 8.09, 8.47], "O57": [1.31, 1.8, 8.44], "O58": [5.7, 8.05, 9.17], "O59": [10.15, 0.65, 4.17], "O60": [3.54, 2.92, 1.36], "O61": [8.13, 1.91, 5.16], "O62": [8.53, 8.11, 0.65], "O63": [0.98, 4.48, 7.48], "O64": [10.07, 4.85, 4.65], "O65": [2.24, 0.46, 0.18], "O66": [4.96, 10.26, 4.51], "O67": [8.47, 1.17, 1.51], "O68": [6.98, 4.56, 4.82], "O69": [6.47, 6.74, 0.97], "O70": [3.47, 0.06, 7.75], "O71": [7.61, 5.84, 9.54], "O72": [6.65, 9.45, 1.67], "O73": [9.95, 10.44, 10.28], "O74": [6.72, 7.32, 6.18], "O75": [9.02, 9.45, 6.33], "O76": [9.4, 4.67, 1.2], "O77": [1.54, 4.07, 2.99], "O78": [4.29, 4.69, 4.03], "O79": [7.11, 3.31, 0.3], "O80": [9.12, 1.01, 7.67], "O81": [9.45, 2.94, 2.91], "O82": [1.84, 4.65, 10.42], "O83": [4.72, 1.17, 9.65], "O84": [0.08, 2.43, 6.05], "O85": [3.9, 8.13, 6.25], "O86": [7.34, 0.18, 9.45], "O87": [1.24, 8.59, 7.5], "O88": [9.44, 2.98, 9.72], "O89": [2.2, 10.16, 5.4], "O90": [4.61, 0.6, 1.73], "O91": [6.28, 2.67, 7.94], "O92": [7.46, 10.18, 4.02], "O93": [10.21, 6.29, 9.2], "O94": [5.47, 7.4, 3.31], "O95": [2.14, 5.79, 5.45], "O96": [2.59, 8.63, 3.02], "O97": [5.09, 2.52, 5.4], "O98": [3.23, 5.92, 1.98], "O99": [0.41, 8.31, 4.65], "O100": [2.06, 1.15, 3.04], "O101": [4.9, 5.28, 10.12], "O102": [0.18, 9.35, 2.34], "O103": [5.09, 5.05, 6.88], "O104": [9.89, 6.76, 6.63], "Hf105": [2.53, 4.34, 1.5]}}, "gap_in_hse06_ev": 5.34, "gap_in_r2scan_ev": 4.27, "levels": [{"charges": "+1/0", "above_valence_edge_in_hse06_ev": 4.85, "below_conduction_edge_in_hse06_ev": 0.49, "above_valence_edge_in_r2scan_ev": 4.01}, {"charges": "0/−1", "above_valence_edge_in_hse06_ev": 4.9, "below_conduction_edge_in_hse06_ev": 0.44, "above_valence_edge_in_r2scan_ev": 4.07}], "vertical_levels": [{"from_charge": "0", "to_charge": "+1", "above_valence_edge_in_hse06_ev": 2.64, "below_conduction_edge_in_hse06_ev": 2.7}, {"from_charge": "−1", "to_charge": "0", "above_valence_edge_in_hse06_ev": 3.73, "below_conduction_edge_in_hse06_ev": 1.61}], "u_by_charge_in_hse06_ev": {"0": 0.04}, "states_in_hse06": [{"charge": "+1", "unpaired_electrons": 0, "lowest_of_the_charges_tried_at_fermi_levels": "below 4.85 eV", "formation_energy_in_r2scan_ev": -2.26, "correction_included_in_hse06_ev": 0.52, "bonds_of_the_added_Hf": "O at 1.89, O at 1.92, O at 2.05, O at 2.12, O at 2.31, O at 2.59 Å", "unpaired_electrons_tried_in_either_method": [0], "starts": {"HSE06": 1, "r²SCAN": 9}, "largest_force_ev_per_angstrom": 0.008, "relaxed_positions_of_atoms_that_moved_over_0.15_angstrom": {"Al8": [3.02, 1.01, 1.65], "Al18": [10.33, 4.7, 2.79], "Al19": [4.94, 6.03, 2.97], "Al20": [2.63, 7.75, 1.63], "Al26": [6.33, 4.99, 0.51], "Mg34": [5.11, 9.47, 0.4], "Mg35": [0.16, 4.44, 9.65], "Mg38": [3.01, 4.67, 8.79], "Mg40": [5.56, 2.16, 1.01], "O49": [3.11, 6.63, 8.51], "O50": [5.56, 4.57, 2.15], "O60": [3.64, 2.6, 1.17], "O63": [1.12, 4.46, 7.58], "O64": [10.25, 4.72, 4.66], "O71": [7.45, 5.77, 9.53], "O76": [9.68, 4.56, 1.05], "O77": [1.7, 4.11, 2.93], "O78": [4.3, 4.79, 4.14], "O90": [4.61, 0.35, 1.76], "O94": [5.61, 7.57, 3.4], "O96": [2.6, 8.86, 2.96], "O98": [3.33, 6.27, 2.25], "O101": [4.58, 5.3, 10.26], "Hf105": [3.09, 4.43, 1.37]}}, {"charge": "0", "unpaired_electrons": 1, "carriers": "on or beside the defect", "lowest_of_the_charges_tried_at_fermi_levels": "above 4.85 eV and below 4.90 eV", "formation_energy_in_r2scan_ev": 1.75, "bonds_of_the_added_Hf": "O at 1.92, O at 1.95, O at 2.03, O at 2.04 Å", "atoms_with_most_spin": [{"atom": "Hf105", "spin": 0.45}], "other_minima": [{"uncorrected_energy_over_this_in_hse06_ev": 0.11, "unpaired_electrons": 1}], "unpaired_electrons_tried_in_either_method": [1], "starts": {"HSE06": 2, "r²SCAN": 11}, "largest_force_ev_per_angstrom": 0.033, "relaxed_positions_of_atoms_that_moved_over_0.15_angstrom": {"Al17": [4.6, 7.02, 9.87], "Al18": [9.93, 4.69, 2.89], "Al20": [2.71, 7.73, 1.57], "Al26": [6.75, 5.01, 0.69], "Mg32": [9.59, 6.33, 0.55], "Mg35": [0.39, 4.33, 9.24], "Mg36": [1.5, 7.13, 9.08], "Mg38": [3.65, 4.69, 9.04], "O49": [3.38, 6.66, 8.6], "O52": [4.06, 8.02, 0.54], "O53": [0.12, 6.27, 2.32], "O54": [2.53, 2.93, 5.43], "O57": [1.26, 2.01, 8.58], "O60": [3.39, 2.83, 1.15], "O63": [0.86, 4.44, 7.35], "O64": [9.88, 4.86, 4.67], "O70": [3.25, 0.28, 7.58], "O76": [8.64, 4.76, 1.47], "O77": [1.45, 4.05, 3.26], "O82": [2.01, 4.96, 10.02], "O84": [0.21, 2.3, 6.01], "O87": [1.31, 8.41, 7.48], "O98": [3.18, 6.08, 2.06], "O101": [5.07, 5.32, 10.18], "Hf105": [2.25, 4.4, 1.41]}}, {"charge": "−1", "unpaired_electrons": 0, "carriers": "on or beside the defect", "lowest_of_the_charges_tried_at_fermi_levels": "above 4.90 eV", "formation_energy_in_r2scan_ev": 5.83, "correction_included_in_hse06_ev": -0.1, "bonds_of_the_added_Hf": "O at 1.94, O at 1.96, O at 2.06, O at 2.09 Å", "other_minima": [{"uncorrected_energy_over_this_in_hse06_ev": -0.41, "unpaired_electrons": 0, "carriers": "some trapped elsewhere in the film"}, {"uncorrected_energy_over_this_in_hse06_ev": 0.53, "unpaired_electrons": 2, "carriers": "some trapped elsewhere in the film"}], "unpaired_electrons_tried_in_either_method": [0, 2], "starts": {"HSE06": 3, "r²SCAN": 14}, "largest_force_ev_per_angstrom": 0.018, "relaxed_positions_of_atoms_that_moved_over_0.15_angstrom": {"Al17": [4.64, 7.02, 9.9], "Al18": [9.98, 4.68, 2.85], "Al20": [2.68, 7.7, 1.6], "Al26": [6.78, 5.01, 0.73], "Mg32": [9.63, 6.31, 0.57], "Mg36": [1.56, 7.08, 9.11], "Mg38": [3.71, 4.71, 9.03], "O49": [3.47, 6.72, 8.57], "O52": [4.05, 7.99, 0.59], "O53": [0.11, 6.31, 2.36], "O54": [2.55, 2.94, 5.48], "O57": [1.28, 1.95, 8.55], "O58": [5.8, 8.17, 9.23], "O60": [3.36, 2.82, 1.06], "O64": [9.92, 4.87, 4.67], "O70": [3.32, 0.22, 7.63], "O71": [7.73, 5.9, 9.61], "O76": [8.59, 4.79, 1.51], "O77": [1.49, 4.04, 3.28], "O82": [2.1, 5.12, 10.0], "O84": [0.19, 2.33, 6.0], "O87": [1.32, 8.4, 7.48], "O98": [3.13, 6.07, 2.12], "O101": [5.12, 5.33, 10.18], "Hf105": [2.19, 4.36, 1.37]}}]}